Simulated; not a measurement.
{"formula": "KLi4NbO5", "space_group": "P-1", "property": "point defect", "of": {"defect": "Ba on K's site"}, "method": {"name": "HSE06 supercell at one k-point, with the atoms held where r²SCAN left them after a search in PBEsol, and corrected for its size", "program": "VASP 6.6.1, with our DFT code for the band gap and the permittivities, and pydefect 0.10.1 for the correction"}, "notes": ["Charges from +1 to −1 were calculated, in a supercell of 88 atoms whose images lie 10.3 Å apart. There, at one mean-value k-point, away from Γ, VASP relaxed ten defect structures with PBEsol, and then, with r²SCAN, the best at each charge that the defect held. A relaxation stops, often at its first step in the second functional, once it is predicted to gain under 4 meV more in the first or 8 meV in the second, and that gain is counted. One that runs out of steps may have up to 50 meV left. The size correction (after Kumagai and Oba) uses a static permittivity of 9.7 to 13.5 by axis.", "The remaining notes are on the crystal's structure and ground state.", "In a wide-gap oxide of Ti, V, Nb, Ta, Mo or W, the gap in r²SCAN is typically 0 to 15% below the measured edge of absorption, by our tests."], "caution": "Some of these results are doubtful; see the notes after them.", "values": {"stable_charges": null, "transition_levels": null}, "structure": {"cell": {"a": 5.774, "b": 5.886, "c": 8.212, "alpha": 88.22, "beta": 79.08, "gamma": 60.74}, "sites": [["K", "2i", 0.1139, 0.237, 0.0829], ["Li", "2i", 0.0952, 0.6107, 0.4159], ["Li", "2i", 0.1603, -0.0018, 0.3788], ["Li", "2i", 0.3859, 0.6637, 0.1142], ["Li", "2i", 0.4079, 0.3956, 0.602], ["Nb", "2i", 0.3558, 0.9396, 0.6988], ["O", "2i", 0.0221, 0.8158, 0.2257], ["O", "2i", 0.2408, 0.7562, 0.553], ["O", "2i", 0.2799, 0.2351, 0.4659], ["O", "2i", 0.424, 0.7125, 0.869], ["O", "2i", 0.474, 0.1649, 0.7785]], "relaxed_in": "r²SCAN", "starting_structure": "a calculated one from the Materials Project"}, "ground_state": {"method": "r²SCAN", "program": "our DFT code", "energy_above_hull_meV_per_atom": 0, "magnetic_order": "none"}, "notes_on_the_results": {"notes": ["VASP then ran HSE06 on three of the defect's structures and on the perfect cell, with the atoms held. Those are the states that were stable in r²SCAN or might become so, and the hybrid hasn't tested any other charge. The valence-band top is the perfect cell's highest level, moved by r²SCAN's step from its k-point to the true top, and the gap of 5.6 eV is HSE06's by our DFT code.", "Its levels in HSE06 aren't settled, since not every run finished soundly.", "Counting from the valence-band top, the study from r²SCAN's energies, in the same gap, has (+1/0) at 4.70 eV.", "These further numbers aren't settled. By HSE06's own states, at +1 and 0, (+1/0) lies 0.83 eV below the conduction-band bottom."], "on_the_method": {"known_error": "Twenty donors' levels were 0.13 eV from measured ones on average, but the eight deeper than 0.1 eV were 0.3 off and the worst 1.2."}}, "run_times": {"this_property": ["Our DFT code, r²SCAN single point (22 atoms, 48 k-points): 10 s on 4 vCPUs (AMD EPYC).", "Our DFT code, HSE06 single point with band energies (22 atoms, 24 k-points, bands at 5 k-points): 2.1 min on 16 vCPUs (AMD EPYC).", "Our DFT code, r²SCAN single point with band energies (22 atoms, 75 k-points, bands at 4 k-points): 7 s on 16 vCPUs (AMD EPYC).", "Our DFT code, r²SCAN DFPT Γ-point phonons, permittivity and Born charges with their ground state (22 atoms, 48 k-points, further k-points of its own for the field's response): 42 s on 16 vCPUs (AMD EPYC).", "pydefect, finite-size charge corrections, 11 runs: 2 to 3 s each on 4 vCPUs, summing to 28 s.", "Its runs, timed or not, include those on the perfect crystal, and the semilocal search for the defect's structures."]}}